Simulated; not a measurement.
{"formula": "MgZrN2", "space_group": "R-3m", "property": "point defect", "of": {"defect": "Al on Mg's site"}, "method": {"name": "r²SCAN supercell at one k-point, searched from several starting structures in PBEsol, corrected for its size, and set against HSE06's band edges", "program": "VASP 6.6.1, with our DFT code for the band edges and the permittivity, and pydefect 0.10.1 for the correction"}, "notes": ["Charges from +1 to −1 were calculated, in a supercell of 60 atoms whose images lie 9.6 Å apart. There, at one mean-value k-point, away from Γ, VASP relaxed ten defect structures with PBEsol, and then, with r²SCAN, the best at each charge that the defect held. A relaxation stops, often at its first step in the second functional, once it is predicted to gain under 4 meV more in the first or 8 meV in the second, and that gain is counted. One that runs out of steps may have up to 50 meV left. The size correction (after Kumagai and Oba) uses a static permittivity of 24 to 62 by axis.", "Only the nearest neighbours are listed, so longer bonds may be left out.", "The remaining notes are on the crystal's structure and ground state.", "The gap in r²SCAN is typically 20 to 30% too narrow, by our tests."], "caution": "Some of these results are doubtful; see the notes after them.", "structure": {"cell": {"a": 3.214, "c": 15.383}, "sites": [["Mg", "3a", 0, 0, 0], ["Zr", "3b", 0, 0, 0.5], ["N", "6c", 0, 0, 0.2461]], "relaxed_in": "r²SCAN", "starting_structure": "a calculated one from the Alexandria database"}, "values": {"host_band_gap_eV": 2.04, "stable_charges": [1, 0], "further_charges_may_be_stable": true, "transition_levels": [{"charges": "+1/0", "above_valence_band_eV": 2.04, "below_conduction_band_eV": 0.0, "kind": "shallow donor"}], "formation_energy_with_fermi_level_at_valence_band_top_eV": {"+1": -0.5, "0": 1.54}, "formation_energy_with_fermi_level_in_mid_gap_eV": 0.52, "growth_for_these_energies": {"favours_the_defect": "most", "chemical_potentials_from_elements_at_0_K_eV": {"Al": -0.93, "Mg": 0.0}, "in_equilibrium_with": ["solid AlN from the Materials Project", "solid MgZr₃N₄ from our own calculations"]}}, "ground_state": {"method": "r²SCAN", "program": "our DFT code", "energy_above_hull_meV_per_atom": 11, "magnetic_order": "none"}, "notes_on_the_results": {"notes": ["Aligned by the mean electrostatic potential, HSE06's valence-band top lies 0.51 eV below r²SCAN's, and its conduction-band bottom 0.08 eV above r²SCAN's, whose gap is 1.45 eV with the supercell's settings. Unless it is said below, a deep level stays put while those edges move, so its depth changes by that edge's shift.", "The level (+1/0) is shallow: no deeper state of its electron was found by a search that began in PBEsol, and a hydrogen-like model with a calculated band mass of 0.38 free-electron masses binds it by under 0.01 eV.", "At a charge of +1, it has 6 N at 2.17 to 2.21 Å, where Mg had 6 N at 2.29 Å.", "At a charge of −1 the extra electrons spread widely from each of the search's usual starting structures that settled in PBEsol, whose conduction band lies too low. So four distorted starting structures were relaxed again at a k-point where that band lies 0.19 eV higher. None gave a settled structure with those electrons localised in the gap. A DX centre isn't ruled out.", "N₂ is taken as no richer than at 1000 K and 1 bar, and all else is at 0 K. With the Fermi level less than 0.50 eV above the valence-band top its energy is below zero, so it would form until it had pushed the Fermi level back.", "The remaining notes are on the crystal's structure and ground state.", "The crystal lies 11 meV per atom above another structure of this formula, one from the Materials Project in space group I4_1/amd."], "on_the_method": {"known_error": "Twenty donors' levels were 0.15 eV from measured ones on average, but the seven deeper than 0.1 eV were 0.4 off and the worst 1.4; formation energies were 0.5 eV off for Schottky and Frenkel pairs, nearly all in halides, and a like calculation of neutral oxygen vacancies was 0.8 eV off."}}, "run_times": {"this_property": ["Our DFT code, r²SCAN single point (4 atoms, 196 k-points): 5 s on 4 vCPUs (AMD EPYC).", "Our DFT code, HSE06 single point with band energies (4 atoms, 432 k-points, bands at 2 k-points): 21 s on 16 vCPUs (AMD EPYC).", "Our DFT code, r²SCAN single point with band energies (4 atoms, 500 k-points, bands at 4 k-points): 5 s on 4 vCPUs (AMD EPYC).", "Our DFT code, r²SCAN DFPT Γ-point phonons, permittivity and Born charges with their ground state (4 atoms, 338 k-points, further k-points of its own for the field's response): 26 s on 4 vCPUs (AMD EPYC).", "pydefect, finite-size charge corrections, 9 runs: 2 s each on 4 vCPUs (Intel Xeon), summing to 18 s.", "Its runs, timed or not, include those on the perfect crystal, and any on an element, but not those behind its hull of competing phases."]}}